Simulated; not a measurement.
{"formula": "RbNa2AlH6", "space_group": "R3", "property": "effective masses", "method": {"name": "r²SCAN without spin–orbit coupling or phonons, as the bare bands' conductivity masses, averaged over each edge's carriers at 300 K", "program": "The DFT code and BoltzTraP2 26.3.1", "known_error": "In our tests against HSE06 with spin–orbit coupling, r²SCAN's mean masses were 8% off for the electrons of 12 semiconductors and 13% off for the holes of nine, which were mostly too light."}, "notes": ["A carrier's mass is the harmonic mean over directions.", "The distance to the next band is the least at one k-point, among the states within 0.1 eV of the edge.", "Coordinates of k are in the reciprocal axes of the conventional cell.", "The remaining notes are on the crystal's structure and ground state.", "The gap in r²SCAN is typically 20 to 30% too narrow, by our tests."], "structure": {"cell": {"a": 5.625, "c": 15.446}, "sites": [["Rb", "3a", 0, 0, 0], ["Na", "3a", 0, 0, 0.2323], ["Na", "3a", 0, 0, 0.7572], ["Al", "3a", 0, 0, 0.5625], ["H", "9b", 0.0532, 0.2899, 0.5012], ["H", "9b", 0.1467, 0.7575, 0.3004]], "relaxed_in": "r²SCAN", "starting_structure": "a calculated one from the Alexandria database"}, "values": {"electron_mass_mₑ": 0.52, "electron_masses_by_direction_mₑ": {"in the ab plane": 0.54, "along c": 0.49}, "electron_density_of_states_mass_mₑ": 0.51, "effective_density_of_conduction_states_at_300_K_per_cm3": 9.2e+18, "conduction_bottom_at": "Γ", "distance_to_the_next_conduction_band_eV": 1.66, "hole_mass_mₑ": 2.6, "hole_masses_by_direction_mₑ": {"in the ab plane": 3.2, "along c": 1.9}, "hole_density_of_states_mass_mₑ": 11, "effective_density_of_valence_states_at_300_K_per_cm3": 8.9e+20, "valence_top_at": "zone-boundary point k = (0, 0.5, 1)", "distance_to_the_next_valence_band_eV": 0.0}, "ground_state": {"method": "r²SCAN", "program": "dft", "energy_above_hull_meV_per_atom": 63, "magnetic_order": "none"}, "run_times": {"this_property": ["r²SCAN single point with band energies, 2 runs (10 atoms, 4×4×4 k-mesh): 6 s (bands at 1 k-point) and 14 s (bands at 74 k-points) on 4 vCPUs (Intel Xeon).", "r²SCAN single point with band energies, 4 runs (10 atoms, 4×4×4 k-mesh): from 5 s to 16 s (both of those: bands at 320 k-points) on 16 vCPUs (Intel Xeon), summing to 33 s.", "BoltzTraP2, band interpolation and Boltzmann transport (10 atoms, 3 bands, 599 irreducible k-points): 7 s on 4 vCPUs (AMD EPYC).", "Together these used 11 vCPU-minutes."]}}